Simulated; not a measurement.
{"formula": "CaAgRuF6", "space_group": "P4_2nm", "property": "refractive index and optical absorption", "method": {"name": "r²SCAN by independent particles, moved to HSE06's gap, without excitons, local fields, phonons or spin–orbit coupling", "program": "dft", "known_error": "We have no test on magnets, and in our tests on 54 other crystals with direct gaps over 1.2 eV, it missed the refractive index measured below the gap by 3% on average."}, "notes": ["The onsets share the error of HSE06's gap. In our one test on a magnet of a 4d or 5d metal HSE06's gap was about 2 eV wider than the measured one, and in 44 magnetic insulators of 3d metals it missed by 0.7 eV on average.", "The remaining notes are on the crystal's structure and ground state.", "r²SCAN can choose the wrong magnetic order, or give one to a crystal that really has none."], "caution": "Some of these results are doubtful; see the notes after them.", "structure": {"cell": {"a": 5.111, "c": 10.389}, "sites": [["Ag", "2a", 0, 0, 0], ["Ca", "2a", 0, 0, 0.3299], ["Ru", "2a", 0, 0, 0.6651], ["F", "4c", 0.1764, 0.1764, 0.5142], ["F", "4c", 0.1905, 0.1905, 0.8071], ["F", "4c", 0.2252, 0.2252, 0.1734]], "relaxed_in": "r²SCAN", "starting_structure": "a calculated one from the Alexandria database"}, "values": {"refractive_index_at_long_wavelengths": 1.6, "electronic_permittivity": 2.55, "refractive_index_at_589_nm": 1.62, "refractive_index_at_589_nm_by_polarisation": {"across c": 1.61, "along c": 1.63}, "birefringence_at_long_wavelengths": 0.021, "birefringence_at_589_nm": 0.021, "abbe_number": null, "onset_of_direct_absorption_at_1_per_μm_eV": 2.78, "onset_above_band_gap_eV": 0.09, "onset_of_direct_absorption_at_10_per_μm_eV": 4.6, "direct_absorption_at_589_nm_per_μm": 0, "efficiency_of_an_ideal_solar_cell_0.5_μm_thick_by_direct_absorption_percent": 1.5}, "ground_state": {"method": "r²SCAN", "program": "dft", "energy_above_hull_meV_per_atom": 70, "magnetic_order": "ferromagnetic", "kind_of_order_is_decided_in_this_method": false}, "notes_on_the_results": {"notes": ["Every transition is moved up by 1.89 eV, which makes the least direct gap 2.72 eV, as in HSE06. That is also its band gap, to within 0.02 eV.", "The transition across r²SCAN's least direct gap, at Γ, is forbidden or nearly so: its Kane energy 2|p|²/m is under 0.01 eV. No transition at that point up to 3.0 eV higher has a mean Kane energy of 1 eV.", "Up to 10 eV, the mean ε₂, smoothed by 0.1 eV, has peaks of 0.90 at 4.7 eV, 1.1 at 5.8 eV and 1.4 at 7.4 eV.", "The mean index rises by 0.0201 from 656 to 486 nm, for an Abbe number of 30.8, which doesn't count, since the crystal absorbs at or near those wavelengths.", "Sunlight (AM1.5G) offers 4.0 mA/cm² above the band gap of 2.70 eV, of which a film 500 nm thick on a mirror, with no reflection at its front, absorbs 0.7. With only the radiative loss of a perfect absorber with that gap, a film's efficiency would be 1.5%. That is as uncertain as the absorption near the edge.", "The shift exceeds the gap that it corrects, so the strength of the absorption near the edge is uncertain. Where that absorption is strong, the index is uncertain too, even at long wavelengths. In a magnet one shift for all transitions is crude, and those within an ion's own shell, which colour many such crystals, are missing.", "The remaining notes are on the crystal's structure and ground state.", "The magnetic order is undecided, since the lowest states are too close to rank with confidence.", "Without a U, the gap in r²SCAN of a compound with moments on an open d shell can be several times too narrow.", "The ground state leaves out spin–orbit coupling, which is strong on Ru, and can change or remove the moments, and with them the order and any gap."]}, "run_times": {"this_property": ["HSE06 single point with band energies (18 atoms, 32 k-points, bands at 2 k-points, spin-polarised): 65 s on 16 vCPUs (AMD EPYC).", "r²SCAN single point with independent-particle optics (18 atoms, 150 k-points, 75-point k-mesh for the optics, 165 bands, k·p interpolation between the k-points, spin-polarised): 2.5 min on 4 vCPUs (AMD EPYC).", "r²SCAN single point with independent-particle optics (18 atoms, 150 k-points, 1 k-point for the optics, 44 empty bands, spin-polarised): 35 s on 16 vCPUs (AMD EPYC).", "Together these used 37 vCPU-minutes."]}}